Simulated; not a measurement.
{"formula": "CrPSeS3", "space_group": "C2/m", "property": "magnetic ground state among collinear orders", "method": {"name": "r²SCAN+rVV10", "program": "dft", "known_error": "On insulators without a U in our tests, it told rightly whether a magnet has a net moment or is an antiferromagnet in 124 of 135, missed measured ordered moments by 0.4 μB on average, and gave an order to 9 of 22 that really have none. Its competing phases and elements may have used any of our builds. Put on one zero, their energies agreed within 0.13 meV per atom in nine of ten, but about one magnetic run in fifty ended in another state."}, "notes": ["The moments are spins alone, and a site's is that within a sphere whose radius is about 0.4 of its atom's shortest bond.", "Without a U, the gap in r²SCAN+rVV10 of a compound with moments on an open d shell can be several times too narrow."], "caution": "Some of these results are doubtful; see the notes after them.", "values": {"magnetic_order": "antiferromagnetic", "kind_of_order_is_decided_in_this_method": false, "net_moment_μB_per_formula_unit": 0.0, "site_moments_μB": {"Cr": [2.77, -2.77], "Se": [0.07, -0.07]}, "list_of_orders": [{"order": "the ground state's order (spins opposed in none of the Cr–Cr pairs at 3.69 Å, none at 3.71 Å, none at 5.50 Å and all at 6.16 Å)", "energy_meV_per_magnetic_atom": -0.5}, {"order": "parallel spins", "energy_meV_per_magnetic_atom": 0}, {"order": "spins opposed in none of the Cr–Cr pairs at 3.69 Å, none at 3.71 Å, half at 5.50 Å and none at 6.16 Å", "energy_meV_per_magnetic_atom": 5.4}, {"order": "spins opposed in none of the Cr–Cr pairs at 3.69 Å, none at 3.71 Å, all at 5.50 Å and none at 6.16 Å", "energy_meV_per_magnetic_atom": 10.6}, {"order": "spins opposed in all of the Cr–Cr pairs at 3.69 Å, none at 3.71 Å, half at 5.50 Å and all at 6.16 Å", "energy_meV_per_magnetic_atom": 23}]}, "structure": {"cell": {"a": 11.005, "b": 7.405, "c": 6.162, "beta": 92.78}, "sites": [["Cr", "4g", 0, 0.2493, 0], ["P", "4i", 0.2059, 0, 0.8392], ["Se", "4i", 0.1304, 0, 0.1711], ["S", "4i", 0.394, 0, 0.8056], ["S", "8j", 0.135, 0.2298, 0.7072]], "relaxed_in": "r²SCAN+rVV10", "starting_structure": "a calculated one from the Open Quantum Materials Database"}, "ground_state": {"method": "r²SCAN+rVV10", "program": "dft", "energy_above_hull_meV_per_atom": 3}, "notes_on_the_results": {"notes": ["By their coarse meshes of k-points, the list's energies can be several meV off.", "The magnetic order is undecided, since the lowest states are too close to rank with confidence. One of them has a net moment of 3.0 μB per formula unit, and the values are for another. Spins are parallel out to 5.50 Å, and opposed in all of the Cr–Cr pairs at 6.16 Å and in none at 6.63 Å. The spins form alternating (001) layers, 6.2 Å apart.", "This is the lowest state found from 14 collinear starts. The list's distances and energies, per Cr, are from rougher runs with fewer k-points, on the structure relaxed from parallel spins. With the full k-points, and relaxed only where that promised a gain, this state lies 0.4 meV per Cr below parallel spins. Relaxing this order promised next to no gain, so its structure is the one to which the parallel start relaxed. In the rougher runs, an opposed order at −0.5 meV per Cr has a gap in r²SCAN+rVV10 that is 0.09 eV wider than parallel spins'. The list leaves out further states, from +10.9 up."]}}